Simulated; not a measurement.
{"formula": "MnTa3S6", "space_group": "P6_322", "property": "magnetic ground state among collinear orders", "method": {"name": "r²SCAN", "program": "dft", "known_error": "On metals of V to Ni other than oxides and halides in our tests, it told rightly whether a magnet has a net moment or is an antiferromagnet in 82 of 96, made strong magnets' net moments 14% too large on average, and gave moments to 13 of 22 that have no magnetic order. Its competing phases and elements may have used any of our builds. Put on one zero, their energies agreed within 0.13 meV per atom in nine of ten, but about one magnetic run in fifty ended in another state."}, "notes": ["The moments are spins alone, and a site's is that within a sphere whose radius is about 0.4 of its atom's shortest bond.", "A label such as Ta2 counts that element's sites, in the structure's order.", "The values with spin–orbit coupling rest on a further run, with no atom moved and the spins started along c. All the others leave it out.", "The polarisation is averaged over about 0.1 eV.", "Moments that are too large can reverse the polarisation's sign, as they do in iron.", "In our tests r²SCAN made most magnetic metals' net moments too large, a few by over half. A weak moment can be several times too large, and even a large one may not be real.", "Without a U, r²SCAN can turn an insulating sulfide or selenide with moments into a metal, as r²SCAN did GaV₄S₈ in our tests, though most such metals had no gap in HSE06 either."], "caution": "Some of these results are doubtful; see the notes after them.", "values": {"magnetic_order": "ferromagnetic", "kind_of_order_is_decided_in_this_method": true, "net_moment_μB_per_formula_unit": 4.37, "magnetisation_T": 0.28, "site_moments_μB": {"Mn": 4.15, "Ta2": -0.05}, "spin_polarisation_at_fermi_level_percent": 42, "with_spin_orbit": {"sizes_of_spin_moments_μB": {"Mn": 4.15}, "net_spin_moment_μB_per_formula_unit": 4.39}, "without_it_on_the_same_k_points": {"sizes_of_spin_moments_μB": {"Mn": 4.15}, "net_spin_moment_μB_per_formula_unit": 4.44}, "list_of_orders": [{"order": "parallel spins", "energy_meV_per_magnetic_atom": 0}, {"order": "spins opposed in none of the Mn–Mn pairs at 5.79 Å and half at 7.15 Å", "energy_meV_per_magnetic_atom": 15.5}, {"order": "spins opposed in 2/3 of the Mn–Mn pairs at 5.79 Å and 1/3 at 7.15 Å", "energy_meV_per_magnetic_atom": 21}, {"order": "spins opposed in 2/3 of the Mn–Mn pairs at 5.79 Å and half at 7.15 Å", "energy_meV_per_magnetic_atom": 21}]}, "structure": {"cell": {"a": 5.788, "c": 12.638}, "sites": [["Mn", "2c", "1/3", "2/3", 0.25], ["Ta", "2a", 0, 0, 0], ["Ta", "4f", "1/3", "2/3", 0.5011], ["S", "12i", -0.0023, 0.3304, 0.1232]], "relaxed_in": "r²SCAN", "starting_structure": "a calculated one from the Materials Project"}, "ground_state": {"method": "r²SCAN", "program": "dft", "energy_above_hull_meV_per_atom": 0}, "notes_on_the_results": {"notes": ["By their coarse meshes of k-points, the list's energies can be several meV off.", "This is the lowest state found from eight collinear starts. The list's distances and energies, per Mn, are from rougher runs with fewer k-points, on the structure relaxed from parallel spins. With the full k-points, and relaxed only where that promised a gain, the best other state lies 18.2 meV per Mn higher. The list leaves out further states, from +22 up."]}}